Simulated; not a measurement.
{"formula": "CaV2(PO4)2", "space_group": "C2/c", "property": "band gap", "method": {"name": "HSE06, without phonons or spin–orbit coupling", "program": "dft", "known_error": "In our tests on seven magnetic oxides of Ti or V, HSE06's gap was 0.9 to 2.2 eV wider than the measured one."}, "notes": ["The least direct gap is taken within one spin.", "Excitations within a partly filled d shell can absorb light far below this gap.", "Coordinates of k are in the reciprocal axes of the conventional cell.", "The remaining notes are on the crystal's structure and ground state.", "r²SCAN+U can choose the wrong magnetic order, or give one to a crystal that really has none."], "structure": {"cell": {"a": 16.74, "b": 4.966, "c": 17.178, "beta": 116.58}, "sites": [["Ca", "8f", 0.1544, 0.1565, 0.1497], ["V", "4c", 0.25, 0.25, 0], ["V", "4e", 0, 0.1909, 0.25], ["V", "8f", 0.0959, 0.2241, 0.4592], ["P", "8f", 0.0109, 0.2836, 0.6139], ["P", "8f", 0.2234, 0.2208, 0.3678], ["O", "8f", 0.0234, 0.4134, 0.1401], ["O", "8f", 0.0485, 0.1004, 0.6934], ["O", "8f", 0.0646, 0.2199, 0.5633], ["O", "8f", 0.0903, 0.2341, 0.946], ["O", "8f", 0.1269, 0.2364, 0.355], ["O", "8f", 0.2198, 0.0893, 0.5547], ["O", "8f", 0.2321, 0.3189, 0.2883], ["O", "8f", 0.2393, 0.4356, 0.1053]], "relaxed_in": "r²SCAN+U (U = 1 eV on V)", "starting_structure": "a calculated one from the Materials Project"}, "values": {"band_gap_eV": 3.01, "gap_type": "between opposite spins", "valence_top_at": "zone-boundary point k = (1, 0, 0)", "conduction_bottom_at": "Γ", "least_direct_gap_eV": 3.35, "least_direct_gap_at": "Γ", "sizes_of_the_largest_moments_within_atomic_spheres_μB": {"V": 2.25}}, "ground_state": {"method": "r²SCAN+U", "program": "dft", "energy_above_hull_meV_per_atom": 36, "band_gap_eV": 1.93, "magnetic_order": "ferrimagnetic"}, "notes_on_the_results": {"notes": ["The valence top is in the spin of the positive moments, and the conduction bottom in the other.", "The remaining notes are on the crystal's structure and ground state.", "Its opposed V moments are equal, as in an antiferromagnet, and it counts as ferrimagnetic only because no symmetry relates their sites."]}, "run_times": {"this_property": ["HSE06 single point with band energies (52 atoms, 24 k-points, bands at 4 k-points, spin-polarised): 3.0 min on 32 vCPUs (AMD EPYC)."]}}